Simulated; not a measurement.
{"formula": "Y4PdZn2Al", "space_group": "R-3m", "property": "plasma frequency and Fermi velocity", "method": {"name": "r²SCAN", "program": "The DFT code and BoltzTraP2 26.3.1", "known_error": "In our tests on 28 metals, its plasma frequencies missed the measured ones by 13% in the median and were mostly too high, most of all in the magnets Fe and FeSn, at 1.7 and 2.6 times the measured."}, "notes": ["BoltzTraP2 interpolated the bands from 826 irreducible k-points. The sums over the Fermi surface are at 300 K, without spin–orbit coupling. The plasma frequency is Drude's, unscreened. All electrons are taken to have one mean free path λ, which isn't calculated. Correlations that make electrons heavier are left out."], "structure": {"cell": {"a": 5.036, "c": 24.603}, "sites": [["Y", "6c", 0, 0, 0.1215], ["Y", "6c", 0, 0, 0.3722], ["Pd", "3a", 0, 0, 0], ["Zn", "6c", 0, 0, 0.2454], ["Al", "3b", 0, 0, 0.5]], "relaxed_in": "r²SCAN", "starting_structure": "a calculated one from the Alexandria database"}, "values": {"plasma_frequency_eV": 3.45, "rms_fermi_velocity_1e5_m_per_s": 4.34, "resistivity_times_mean_free_path_1e-16_ohm_m2": 19.2, "lowest_plasma_frequency_eV": 3.33, "highest_plasma_frequency_eV": 3.51, "resistivity_times_mean_free_path_along_best_axis_1e-16_ohm_m2": 18.2, "resistivity_times_mean_free_path_along_worst_axis_1e-16_ohm_m2": 21.3}, "ground_state": {"method": "r²SCAN", "program": "dft", "energy_above_hull_meV_per_atom": 16, "magnetic_order": "none"}, "notes_on_the_results": {"notes": ["The plasma frequency is 3.51 eV in the ab plane and 3.33 along c, with a root mean square of 3.45. On their own k-mesh, these sums have 0.55 states per eV and atom at the Fermi level.", "The resistivity times λ is 18.2 × 10⁻¹⁶ Ω m² in the ab plane and 21.3 along c, with a harmonic mean of 19.2."]}, "run_times": {"this_property": ["r²SCAN single point with band energies (8 atoms, 256 k-points, bands at 58 k-points): 8 s on 4 vCPUs (AMD EPYC).", "r²SCAN single point with band energies, 6 runs (8 atoms, 256 k-points): from 8 s (bands at 290 k-points) to 18 s (bands at 826 k-points) on 16 vCPUs (AMD EPYC), summing to 65 s.", "BoltzTraP2, band interpolation and Boltzmann transport, 4 runs (8 atoms): from 4 s (5 bands, 58 irreducible k-points) to 9 s (5 bands, 826 irreducible k-points) on 4 vCPUs (AMD EPYC), summing to 21 s.", "Together these used 19 vCPU-minutes."]}}